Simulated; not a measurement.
{"formula": "LiCuVO4", "space_group": "Imma", "property": "relaxed structure and ground state", "method": {"name": "PBE+U (U = 2.4 eV on V)", "program": "dft", "in_general": "The crystal is relaxed with density functional theory in a plane-wave PAW code, using PBE+U, with spin. That is PBE, a GGA functional, with Dudarev's U of 2.4 eV on V, 2.8 eV on Cr, 3.9 eV on Mn, 3.5 eV on Fe, 3.32 eV on Co, 6.2 eV on Ni, 4.38 eV on Mo and 6.2 eV on W. DFT starts from a learned potential's guess (PET-MAD or PET-OMat) where that lies near the starting structure, and from the starting structure too where the guess goes far. A few collinear magnetic orders are tried wherever a moment survives, and the relaxation keeps the starting symmetry unless such an order, or an order of the orbitals, lowers it. All this is at 0 K, for perfectly ordered crystals, without zero-point energy, spin–orbit coupling or long-range dispersion forces. Each U acts on the metal's d orbitals, made orthogonal to its neighbours' orbitals. The values are those that Wang et al. use (2021, Sci. Rep. 11, 15496), but we refitted V's, Cr's and Fe's to measured enthalpies, since theirs act on other orbitals and are too strong on these. With a U the d electrons can settle in several states. So where a magnetic ion's electrons have a choice of orbitals, or a magnet has little or no gap, the DFT code searches for the lowest state within the cell. Where its orbitals have less symmetry than the crystal, the atoms are free to follow.", "caveats": ["The reference energies of O₂, F₂, Cl₂ and each metal with a U, and most values of U, were fitted to measured formation enthalpies, which may have included this crystal's."]}, "structure": {"cell": {"a": 5.665, "b": 5.761, "c": 9.228}, "sites": [["Li", "4c", 0.25, 0.25, 0.25], ["Cu", "4a", 0, 0, 0], ["V", "4e", 0, 0.25, 0.6174], ["O", "8h", 0, 0.0122, 0.7222], ["O", "8i", 0.236, 0.25, -0.0049]], "relaxed_in": "PBE+U (U = 2.4 eV on V)", "starting_structure": "a measured one from the Crystallography Open Database", "before_relaxation": {"space_group": "Imma", "cell": {"a": 5.662, "b": 5.809, "c": 8.758}, "sites": [["Li", "4c", 0.25, 0.25, 0.25], ["Cu", "4a", 0, 0, 0], ["V", "4e", 0, 0.25, 0.614], ["O", "8h", 0, 0.0164, 0.7252], ["O", "8i", 0.2352, 0.25, 0.0007]]}}, "values": {"volume_Å3_per_atom": 10.76, "density_g_per_cm3": 4.09, "formation_energy_eV_per_atom": -1.945, "band_gap_eV": 0.8, "least_direct_gap_eV": 0.82, "magnetic_order": "antiferromagnetic", "net_spin_moment_μB_per_formula_unit": 0.0, "largest_atomic_spin_moment_μB": 0.58}, "measured": ["Measured at an unlisted temperature: a = 5.662 Å, b = 5.809 Å and c = 8.758 Å (Acta Crystallographica C 45, 1205, 1989; COD 1000251). The relaxed volume is 4.5% larger. In the measured cell, the relaxed fractional coordinates put every atom within 0.05 Å of its measured place."], "notes_on_the_results": {"notes": ["Relaxed LiCuVO₄: space group Imma, 14 atoms in the primitive cell, 10.76 Å³ per atom, 4.09 g/cm³", "Neighbours: Li has 6 O (4 at 2.09 and 2 at 2.35 Å) [LiO₆ octahedron, uneven bonds, angles 84 to 96°]. Cu has 6 O (4 at 1.97 and 2 at 2.56 Å). V has 4 O (2 at 1.68 and 2 at 1.82 Å) [VO₄ tetrahedron]. O1 has 1 V at 1.68 Å, 2 Li at 2.09 Å and 1 Cu at 2.56 Å. O2 has 1 V at 1.82 Å, 2 Cu at 1.97 Å and 1 Li at 2.35 Å. The shortest Li–Li distance is 2.83 Å, Cu–Cu 2.88 Å, Li–Cu 3.07 Å, Cu–V 3.36 Å, Li–V 3.44 Å and V–V 3.60 Å.", "Formation energy: −1.945 eV per atom, from bcc Li (space group Im-3m), fcc Cu (space group Fm-3m), V's fitted energy and O₂'s fitted energy.", "Magnetism: antiferromagnetic, with no net moment. Spins are opposed in half of the Cu–Cu pairs at 2.88 Å. The spins form (011) layers 2.4 Å apart, two up and two down. The moments within atomic spheres, whose radii are about 0.4 of each atom's shortest bond and so grow with it, are Cu ±0.57; O2 ±0.13 and 0.00 μB.", "This is the lowest state found from nine collinear starts. On the structure relaxed from parallel spins, rougher runs with fewer k-points give the states these energies in meV per Cu, by the share of Cu–Cu pairs that are opposed: this order (half at 2.89 Å, half at 5.39 Å and none at 5.67 Å), −14.4; half at 2.89 Å, half at 5.39 Å and all at 5.67 Å, −13.5; parallel, 0; none at 2.89 Å, all at 5.39 Å and none at 5.67 Å, +0.2; all at 2.89 Å, half at 5.39 Å and all at 5.67 Å, +0.8. With each relaxed and with the full k-points, this state lies 15.6 meV per Cu below parallel spins. The list leaves out further states, from +0.6 up.", "Occupations of the d shells' natural orbitals, out of 1 for each spin, with U = 2.4 eV on V: V, majority 0.36 × 2, 0.32, 0.30, 0.29 and minority 0.36 × 2, 0.31, 0.30, 0.29.", "Band gap (PBE+U): 0.80 eV, indirect. The least direct gap is 0.82 eV. That is in the zone of the magnetic cell, which is twice as large as the crystal's primitive cell and folds its bands."]}, "run_times": {"this_calculation": ["PBE+U single point, 11 runs: from 7 s (14 atoms, 72 k-points, light settings) to 43 s (28 atoms, 54 k-points, spin-polarised, light settings) on 4 vCPUs (AMD EPYC), summing to 3.1 min.", "PBE+U single point, 5 runs (28 atoms, spin-polarised): from 9 s to 15 s (both of those: 64 k-points, light settings) on 16 vCPUs, summing to 64 s.", "PBE+U relaxation, 3 runs (spin-polarised): from 11 s (14 atoms, 5×5×5 k-mesh, 8 steps) to 24 s (28 atoms, 64 k-points, 6 steps) on 16 vCPUs, summing to 53 s.", "PBE+U single point with band energies, 2 runs (28 atoms, 128 k-points, spin-polarised): 43 s (bands at 10 k-points) and 59 s (bands at 132 k-points) on 16 vCPUs.", "Together these used 71 vCPU-minutes."]}}